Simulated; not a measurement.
{"formula": "Tl3Bi3NpS8", "space_group": "R-3m", "property": "effective masses", "method": {"name": "r²SCAN+rVV10 without spin–orbit coupling or phonons, as the bare bands' conductivity masses, averaged over each edge's carriers at 300 K", "program": "The DFT code and BoltzTraP2 26.3.1", "known_error": "We have no test on magnets or on f bands, whose masses depend strongly on the functional."}, "notes": ["A carrier's mass is the harmonic mean over directions.", "The distance to the next band is the least at one k-point, among the states within 0.1 eV of the edge.", "The moments are held in their order, which a real crystal may have lost at 300 K. Another order, even of nearly the same energy, can halve or double a heavy mass.", "In reality an actinide's 5f bands are much changed by spin–orbit coupling and by correlation, which are left out, so the figures for any edge that is made of them are only a rough guide.", "The remaining notes are on the crystal's structure and ground state.", "A partly filled 5f shell has several states in r²SCAN, and a calculation can end in one that is up to 0.1 eV per atom above the lowest, with another gap and another ranking of the magnetic orders.", "The ground state's moments on neptunium are the spins alone, without the orbital moments that spin–orbit coupling brings. The real moments on neptunium, and their order, may be quite different, or they may vanish.", "r²SCAN puts the filled 5f levels of neptunium too high and the empty ones too low, so the real gap may be much wider than r²SCAN's.", "The ground state's band edges weren't searched for again with spin–orbit coupling, so its gap with that may be too wide. The ground state's two gaps alone don't show whether spin–orbit coupling has inverted the bands.", "With spin–orbit coupling a gap in r²SCAN+rVV10 is usually too narrow, unless the bands are inverted, so it needn't be nearer the real one than the gap without.", "r²SCAN+rVV10 can choose the wrong magnetic order, or give one to a crystal that really has none."], "caution": "The crystal's structure or ground state is in some doubt; see the notes after the results.", "structure": {"cell": {"a": 8.119, "c": 22.254}, "sites": [["Tl", "9d", 0.5, 0, 0.5], ["Bi", "9e", 0.5, 0, 0], ["Np", "3a", 0, 0, 0], ["S", "6c", 0, 0, 0.2625], ["S", "18h", 0.1601, 0.8399, 0.0679]], "relaxed_in": "r²SCAN+rVV10", "starting_structure": "a calculated one from the Alexandria database"}, "values": {"electron_mass_mₑ": 0.24, "electron_masses_by_direction_mₑ": {"in the ab plane": 0.24, "along c": 0.23}, "electron_density_of_states_mass_mₑ": 0.22, "effective_density_of_conduction_states_at_300_K_per_cm3": 2.6e+18, "distance_to_the_next_conduction_band_of_its_spin_eV": 0.36, "hole_mass_mₑ": 0.48, "hole_masses_by_direction_mₑ": {"in the ab plane": 0.41, "along c": 0.7}, "hole_density_of_states_mass_mₑ": 0.44, "effective_density_of_valence_states_at_300_K_per_cm3": 7.2e+18, "distance_to_the_next_valence_band_of_its_spin_eV": 0.25}, "ground_state": {"method": "r²SCAN+rVV10", "program": "dft", "energy_above_hull_meV_per_atom": 10, "magnetic_order": "antiferromagnetic", "kind_of_order_is_decided_in_this_method": false}, "notes_on_the_results": {"notes": ["The magnetic cell is twice as large as the crystal's primitive cell. That folds the bands, so the next band can be the same one, brought from another wavevector.", "The remaining notes are on the crystal's structure and ground state.", "Its orders lie further apart than couplings of spins could put them, mostly by their fillings of the 5f orbitals, so the order is in doubt."]}, "run_times": {"this_property": ["r²SCAN+rVV10 single point with band energies, 6 runs (30 atoms, 50 k-points, spin-polarised): from 81 s (bands at 10 k-points) to 5.6 min (bands at 320 k-points) on 16 vCPUs, summing to 20 min.", "BoltzTraP2, band interpolation and Boltzmann transport (30 atoms, 12 bands, 255 irreducible k-points): 5 s on 4 vCPUs (Intel Xeon).", "Together these used 5.3 vCPU-hours."]}}